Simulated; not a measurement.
{"formula": "RuIrTe6", "space_group": "P-1", "property": "Mössbauer parameters", "of": {"nucleus": "193Ir"}, "method": {"name": "r²SCAN+rVV10", "program": "dft", "known_error": "These runs use's own PAW data, which differ from the ground state's."}, "notes": ["Spin–orbit coupling is left out, which can move the gradients at and beside Ir and Te. In our tests it moved some heavy elements' by next to nothing, and Bi's in Bi₂Se₃ by over half."], "structure": {"cell": {"a": 6.457, "b": 6.541, "c": 6.583, "alpha": 119.6, "beta": 118.58, "gamma": 90.79}, "sites": [["Ru", "1a", 0, 0, 0], ["Ir", "1e", 0.5, 0.5, 0], ["Te", "2i", 0.2167, 0.7229, 0.1602], ["Te", "2i", 0.2671, 0.4259, 0.4975], ["Te", "2i", 0.2743, 0.0492, 0.8252]], "relaxed_in": "r²SCAN+rVV10", "starting_structure": "a calculated one from the Alexandria database"}, "values": {"sites": {"Ir": {"isomer_shift_mm_per_s": -0.64, "quadrupole_splitting_mm_per_s": 0.68, "Vzz_1e21_V_per_m2": 3.98, "asymmetry": 0.8, "Vzz_axis": "at 88° to its shortest bond (to Te)"}}}, "ground_state": {"method": "r²SCAN+rVV10", "program": "dft", "energy_above_hull_meV_per_atom": 91, "magnetic_order": "none"}, "notes_on_the_results": {"notes": ["The parameters are for atoms at rest. Velocities are for the γ ray of 73 keV. The splitting has the sign of eQVzz, for the ground level's tabulated quadrupole moment Q of +751 mb (Stone, IAEA, INDC(NDS)-0833, 2021).", "By Löwdin's projections in the DFT code, Ir's d orbitals hold 8.13 electrons, and dxy + dx²−y² − (dxz + dyz)/2 − dz² is +0.03, with z along the axis of Vzz. These counts move charge from anions to cations, so they compare only between sites with like neighbours, and to about 0.03 electron. A positive imbalance makes Vzz more positive, but uneven p orbitals, which aren't counted, often outweigh it.", "The isomer shift is against Ir metal, from the density at the nucleus by a straight line that is fitted to the measured shifts of 7 sites. So few sites make the known error itself unsure, and five of them are complex ions, which we calculated in salts of our own choice."]}, "run_times": {"this_property": ["r²SCAN+rVV10 single point with electric field gradients (8 atoms, 13×13×13 k-mesh): 2.8 min on 16 vCPUs (Intel Xeon).", "r²SCAN+rVV10 single point with electric field gradients on a coarser k-mesh as a check (8 atoms, 10×10×10 k-mesh): 94 s on 16 vCPUs (Intel Xeon).", "r²SCAN+rVV10 single point (8 atoms, 8×8×8 k-mesh): 35 s on 16 vCPUs (AMD EPYC).", "Together these used 79 vCPU-minutes."]}}